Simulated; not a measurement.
{"formula": "Co5Ge3", "space_group": "Cmcm", "property": "relaxed structure and formation energy", "method": {"name": "r²SCAN", "program": "dft", "known_error": "On magnetic metals in our tests, it missed measured formation enthalpies by 0.08 eV per atom and volumes by 2% on average. Its competing phases and elements may have used any of our builds. Put on one zero, their energies agreed within 0.13 meV per atom in nine of ten, but about one magnetic run in fifty ended in another state."}, "notes": ["A learned potential took the relaxation's first steps, and DFT finished it. No distortion of lower symmetry was looked for, except any that an order of spins or orbitals brings, so the crystal may be unstable against one.", "The hull is built from a list of measured and predicted phases of these elements, in the same method. Most of those were relaxed by a learned potential and then loosely by DFT, which in a few left the potential's cell as it was.", "In our tests the cohesive energies of 22 transition metals missed by 0.4 eV per atom on average, and a compound carries its elements' errors in proportion.", "The states at the Fermi level are averaged over about 0.1 eV.", "A label such as Co1 counts that element's sites, in the structure's order.", "The formation energy is relative to ferromagnetic fcc Co (lower in r²SCAN than its usual form) and diamond Ge.", "r²SCAN puts the magnetic metals Cr, Fe and Co too low in energy beside many of their compounds, so one that has been made can seem unstable, most of all where that element is among its competing phases. In our tests, the formation energies of CoSb, Co₂P, Zr₂Co, HfCo₂, FeGe, FeSi and Cr₃Si lay about 0.1 to 0.2 eV per atom above measured ones, but those of Pt's alloys with Cr or Fe (CrPt₃, FePt, FePt₃ and Fe₃Pt) lay about as far below.", "r²SCAN can give a metal moments that are too large, or that the real one lacks, and can choose the wrong order."], "caution": "Some of these results are doubtful; see the notes after them.", "values": {"formation_energy_eV_per_atom": 0.049, "energy_above_hull_meV_per_atom": 127, "cohesive_energy_eV_per_atom": 4.36, "band_gap_eV": 0.0, "states_at_fermi_level_per_eV_per_atom": 0.14, "unenhanced_sommerfeld_coefficient_mJ_per_K2_per_mol_of_atoms": 0.32, "density_g_per_cm3": 8.64, "volume_Å3_per_atom": 12.31, "magnetic_order": "antiferromagnetic", "kind_of_order_is_decided_in_this_method": false, "net_moment_μB_per_formula_unit": 0.0, "dimensions_of_bonding": 3, "is_polar": false, "nearest_neighbours_Å": {"Co–Ge": 2.29, "Co–Co": 2.39}, "neighbours": {"Co1": "5 Ge (2 at 2.29, 1 at 2.40 and 2 at 2.52 Å) and 8 Co (4 at 2.83 and 4 at 2.99 Å)", "Co2": "8 Co (2 at 2.39, 4 at 2.83 and 2 at 2.96 Å) and 6 Ge (2 at 2.44 and 4 at 2.46 Å)", "Co3": "5 Ge at 2.35 to 2.57 Å and 9 Co at 2.83 to 2.99 Å", "Ge1": "9 Co at 2.35 to 2.52 Å", "Ge2": "9 Co at 2.29 to 2.57 Å"}, "shortest_distances_of_other_pairs_Å": {"Ge–Ge": 2.88}, "lowest_mixture_of_other_formulas": [{"formula": "CoGe", "space_group": "Pnma", "share_of_atoms": 0.75, "formation_energy_eV_per_atom": -0.104, "structure_is_by_analogy": true}, {"formula": "Co", "share_of_atoms": 0.25}], "energy_above_that_mixture_meV_per_atom": 127}, "structure": {"cell": {"a": 11.733, "b": 7.017, "c": 4.784}, "sites": [["Co", "4c", 0, 0.2279, 0.25], ["Co", "8e", 0.1705, 0, 0], ["Co", "8g", 0.123, 0.6218, 0.25], ["Ge", "4c", 0, 0.8862, 0.25], ["Ge", "8g", 0.19, 0.3054, 0.25]], "relaxed_in": "r²SCAN", "before_relaxation": {"source": "a guess, made by putting other elements into another crystal's structure, and relaxing or resizing it with learned potentials", "space_group": "P6_3/mcm", "cell": {"a": 6.826, "c": 4.794}, "sites": [["Co", "4d", "1/3", "2/3", 0], ["Co", "6g", 0.2647, 0, 0.25], ["Ge", "6g", 0.6174, 0, 0.25]]}}, "notes_on_the_results": {"notes": ["The crystal's relaxation began in space group P6_3/mcm with 16 atoms in the primitive cell, and didn't keep that symmetry.", "Another structure of this formula, one built by analogy with a form of Ni₅Ge₃, in space group C2/c, lies 49 meV per atom below the crystal. That structure has a formation energy of 0.000 eV per atom and 12.1 Å³ per atom, and is listed with 16 atoms in its primitive cell. On its own mesh of k-points, that structure's gap is zero in r²SCAN.", "The magnetic order is undecided, since the lowest states are too close to rank with confidence.", "Against the structure on which the magnetic orders were first compared, the lowest one's relaxation strains the crystal by up to 2.2% and shifts atoms by up to 0.12 Å."]}, "run_times": {"relaxation_and_ground_state": ["The learned potential PET-OMat, first guess at the structure, which DFT may not use (16 atoms): 7 s on 4 vCPUs (Intel Xeon).", "r²SCAN single point, 4 runs (16 atoms): from 21 s (288 k-points, light settings) to 37 s (288 k-points, spin-polarised, light settings) on 4 vCPUs (Intel Xeon), summing to 1.9 min.", "r²SCAN single point, 12 runs (spin-polarised): from 9 s (16 atoms, 539 k-points) to 1.9 min (32 atoms, 352 k-points) on 16 vCPUs, summing to 9.5 min.", "r²SCAN relaxation, 3 runs (spin-polarised, 10 steps): from 19 s to 3.9 min (both of those: 16 atoms, 288 k-points) on 16 vCPUs, summing to 6.3 min.", "r²SCAN single point with band energies (32 atoms, 352 k-points, bands at 138 k-points, spin-polarised): 3.3 min on 16 vCPUs (Intel Xeon).", "Together these used 5.2 vCPU-hours."]}}